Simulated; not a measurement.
{"formula": "BaSnF4", "space_group": "P4/nmm", "property": "point defect", "of": {"defect": "S on F's site", "site": ["F", "4f", 0.75, 0.25, 0.3186]}, "method": {"name": "r²SCAN+rVV10 supercell at one k-point, searched from several starting structures in PBEsol, corrected for its size, and set against HSE06's band edges", "program": "VASP 6.6.1, with our DFT code for the band edges and the permittivity, and pydefect 0.10.1 for the correction", "known_error": "Twenty-four acceptors' levels were 0.26 eV from measured ones on average, and mostly too deep; formation energies were 0.5 eV off for Schottky and Frenkel pairs, nearly all in halides, and a like calculation of neutral oxygen vacancies was 0.8 eV off."}, "notes": ["Charges from +3 to −1 were calculated, in a supercell of 60 atoms whose images lie 9.6 Å apart. There, at one mean-value k-point, away from Γ, VASP relaxed 17 defect structures with PBEsol, and then, with r²SCAN+rVV10, the best at each charge that the defect held. A relaxation stops, often at its first step in the second functional, once it is predicted to gain under 4 meV more in the first or 8 meV in the second, and that gain is counted. One that runs out of steps may have up to 50 meV left. The size correction (after Kumagai and Oba) uses a static permittivity of 8 to 34 by axis. Of three sites it is on the one that is lowest at a charge of −1, by 0.61 and 2.46 eV in PBEsol. Its other charges were started only there, and on another site its levels may differ.", "The remaining notes are on the crystal's structure and ground state.", "The gap of a halide in r²SCAN+rVV10 is typically 25 to 35% too narrow, by our tests."], "caution": "Some of these results are doubtful; see the notes after them.", "structure": {"origin_choice": 2, "cell": {"a": 4.307, "c": 10.822}, "sites": [["Ba", "2c", 0.25, 0.25, 0.1367], ["Sn", "2c", 0.25, 0.25, 0.6199], ["F", "2a", 0.75, 0.25, 0], ["F", "2c", 0.25, 0.25, 0.8116], ["F", "4f", 0.75, 0.25, 0.3186]], "relaxed_in": "r²SCAN+rVV10", "starting_structure": "a calculated one from the Materials Project"}, "values": {"stable_charges": null, "transition_levels": null, "formation_energy_with_fermi_level_at_valence_band_top_eV": null, "formation_energy_with_fermi_level_in_mid_gap_eV": null}, "ground_state": {"method": "r²SCAN+rVV10", "program": "our DFT code", "energy_above_hull_meV_per_atom": 0, "magnetic_order": "none"}, "notes_on_the_results": {"notes": ["The band edges are HSE06's, by our DFT code, 4.4 eV apart. Aligned by the mean electrostatic potential, HSE06's valence-band top lies 0.43 eV below r²SCAN+rVV10's, and its conduction-band bottom 0.19 eV above r²SCAN+rVV10's, whose gap is 3.78 eV with the supercell's settings. These values leave out spin–orbit coupling, which narrows the ground state's gap by 0.02 eV. Unless it is said below, a deep level stays put while those edges move, so its depth changes by that edge's shift.", "The defect's levels aren't settled, since at a charge of +3 the whole cell rearranged. Started from the same rearrangement, the perfect supercell gains nothing that matters in PBEsol, so the rearrangement is the defect's own, and reaches too far for this cell.", "The study goes on without counting those runs of the defect, so none of the numbers below is settled. That leaves no calculated state at a charge of +3, though one there may be stable. It may lie far lower, so any formation energy below may be far too high, and any charge beyond those that were calculated is a guess. As the Fermi level rises through the gap, the defect's charge goes from +2 to +1, then −1. (+2/+1) lies 1.04 eV above the valence-band top and 3.37 eV below the conduction-band bottom. (+1/−1) lies 2.52 eV above the valence-band top and 1.89 eV below the conduction-band bottom. It takes more than one electron at once (negative U), and there the charge 0 lies 0.67 eV higher. A missing state could only deepen the acceptor level.", "At a charge of −1, it has 4 Sn at 2.49 to 3.26 Å, 2 F at 3.03 Å and 2 Ba at 3.35 to 3.43 Å, where F had 2 Sn at 2.25 Å, 2 F at 2.57 Å and 2 Ba at 2.92 Å, and lies 0.8 Å off the site, and one F atom has moved 0.8 Å towards the defect's site. At a charge of +1, it has 3 Sn at 2.33 to 2.96 Å and 1 Ba at 3.24 Å, where F had 2 Sn at 2.25 Å, 2 F at 2.57 Å and 2 Ba at 2.92 Å (of which 1 Ba is now 4.87 Å away and 2 F are now 3.12 to 3.18 Å away), and lies 2.1 Å off the site, and 2 F atoms have moved 0.7 to 0.9 Å away from the defect's site. At a charge of +2, with one unpaired electron and 69% of the atoms' spin on one Sn and one S, it has 3 Sn at 2.38 to 3.02 Å and 1 Ba at 3.30 Å, where F had 2 Sn at 2.25 Å, 2 F at 2.57 Å and 2 Ba at 2.92 Å (of which 1 Ba is now 4.73 Å away and 2 F are now 3.05 to 3.18 Å away), and lies 1.9 Å off the site, and one F atom has moved 1.1 Å away from the defect's site.", "Formation energy, not settled: 0.77 eV with the Fermi level in mid-gap (−2.47 eV at the valence-band top and −0.81 eV at the conduction-band bottom), under the conditions of growth that favour the defect most, with chemical potentials, counted from the elements at 0 K, of −0.48 eV for S and −3.53 eV for F, in equilibrium with solid BaF₂ from the Materials Project and solid SnS₂ from the Materials Project. Where the energy is below zero, the defect would form until it had moved the Fermi level.", "At a charge of +3 and +1 at least one starting structure didn't settle, or rearranged the whole cell, and is left out.", "These further numbers aren't settled. A state at a charge of +3 isn't counted, since the whole cell rearranged. If it is counted, then by r²SCAN+rVV10's own states, at +3, +2, +1, 0 and −1, (+3/+1) lies 1.83 eV above the valence-band top.", "At a charge of +1 it has moved so far that it is really an interstitial beside a vacancy. Only the nearest neighbours are listed, so longer bonds may be left out."]}, "run_times": {"this_property": ["Our DFT code, r²SCAN single point, 2 runs (12 atoms): 11 s (64 k-points) and 20 s (196 k-points) on 4 vCPUs (AMD EPYC).", "Our DFT code, r²SCAN single point with band energies, 5 runs (12 atoms): from 8 s (64 k-points, bands at 4 k-points) to 13 s (64 k-points, bands at 42 k-points) on 4 vCPUs (AMD EPYC), summing to 50 s.", "Our DFT code, HSE06 single point with band energies (12 atoms, 36 k-points, bands at 3 k-points): 40 s on 16 vCPUs (AMD EPYC).", "Our DFT code, r²SCAN DFPT Γ-point phonons, permittivity and Born charges with their ground state (12 atoms, 64 k-points, further k-points of its own for the field's response): 21 s on 16 vCPUs (AMD EPYC).", "pydefect, finite-size charge corrections, 18 runs: 2 to 3 s each on 4 vCPUs (AMD EPYC), summing to 46 s.", "Its runs, timed or not, include those on the perfect crystal, and any on an element, but not those behind its hull of competing phases."]}}